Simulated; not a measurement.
{"formula": "KFeMo2O8", "space_group": "P-3m1", "property": "band gap and magnetic moments under pressure", "method": {"name": "r²SCAN+U (U = 2.5 eV on Fe and 2.7 eV on Mo), from cells of slightly less and more volume with the shape and atoms relaxed, at 0 K", "program": "dft", "known_error": "In our tests of r²SCAN on nine mostly stiff crystals without moments, the gap's dE/d ln V was on average 1.0 eV from the measured one and its dE/dP 7 meV per GPa, though a soft crystal's error per GPa can be many times that, and those tests say nothing of a magnet's slopes."}, "notes": ["The remaining notes are on the crystal's structure and ground state.", "In our tests on oxides, the gap in r²SCAN with a U missed measured ones by 0.5 eV on average, and was about as often too wide as too narrow.", "r²SCAN+U can choose the wrong magnetic order, or give one to a crystal that really has none."], "caution": "Some of these results are doubtful; see the notes after them.", "structure": {"cell": {"a": 5.693, "c": 7.061}, "sites": [["K", "1a", 0, 0, 0], ["Fe", "1b", 0, 0, 0.5], ["Mo", "2d", "1/3", "2/3", 0.252], ["O", "2d", "1/3", "2/3", 0.0081], ["O", "6i", 0.162, 0.838, 0.331]], "relaxed_in": "r²SCAN+U (U = 2.5 eV on Fe and 2.7 eV on Mo)", "starting_structure": "a calculated one from the Materials Project"}, "values": {"gap_slope_with_pressure_meV_per_GPa": 13.7, "gap_slope_with_log_volume_eV": -0.46, "least_direct_gap_slope_with_log_volume_eV": -0.47, "log_moment_slope_with_log_volume": 0.02, "hydrostatic_bulk_modulus_GPa": 33.7}, "ground_state": {"method": "r²SCAN+U", "program": "dft", "energy_above_hull_meV_per_atom": 0, "band_gap_eV": 2.92, "magnetic_order": "antiferromagnetic"}, "notes_on_the_results": {"notes": ["With 2% less and more volume (steps of 0.02 in ln V), and the shape and atoms relaxed, in the same magnetic order, the pressure changes by +0.75 and −0.60 GPa, which is a bulk modulus of 33.7 GPa. Each 1% of volume changes a by 0.13% and c by 0.74%.", "The r²SCAN+U gap changes by +9 meV when squeezed and by −9 meV when stretched, so dE/d ln V is −0.46 eV and dE/dP is 13.7 meV per GPa.", "The gap stays direct, so the least direct gap has nearly the same slope.", "The integral of the spin density's size, which is 0.41 μB per atom, changes by −0.04% when squeezed and by +0.04% when stretched, so d ln m/d ln V is 0.02.", "A slope of under 1 eV in the volume is within the method's error, so even its sign is unsure."]}, "run_times": {"this_property": ["r²SCAN+U relaxation in a fixed cell, 7 runs (24 atoms, 108 k-points, spin-polarised): from 40 s (2 steps) to 79 s (5 steps) on 16 vCPUs, summing to 6.7 min.", "r²SCAN+U single point with band energies, 3 runs (24 atoms, 108 k-points, spin-polarised): from 29 s to 69 s (both of those: bands at 50 k-points) on 16 vCPUs, summing to 2.1 min.", "Together these used 2.4 vCPU-hours."]}}